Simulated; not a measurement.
{"formula": "KBiW2O8", "space_group": "C2/c", "property": "orbital make-up of the electronic states", "method": {"name": "r²SCAN, with Löwdin's projections of the states", "program": "our DFT code", "known_error": "In our tests on 61 crystals, our DFT code and VASP agreed within 0.05 eV on a centre and 1 point on a share nine times in ten, but another choice of orbitals often changes a share by 10 to 60% of itself, and typically moves a centre by 0.1 eV, or by 0.3 for an early metal's d and 0.7 for a metal's p."}, "notes": ["Our DFT code projects the states on free atoms' orbitals, made orthogonal by Löwdin's method, and our own script averages over energy, so counts and shares are approximate.", "A shell's centre is the mean energy of the middle 80% of its filled states, over all its element's atoms, and its marks are the means around their 10% and 90% points. Its count includes its share of the bonds, so a formally empty shell has one too.", "What a shell has below the lowest energy that is counted, as in the 2s bands of N, O and F, is left out, so its count can be short.", "Energies are from the valence-band top, and states are counted down to −12 eV, or −17 for K 3p and Bi 6s. A shell may have gaps between its marks, so its centre is a mean and needn't be a level. Weight in a distant band can pull a mark far out, and the centre too.", "The shares of the highest filled and the lowest empty state are means over any states that are degenerate with them. Those within 0.3 eV can differ, since a flatter band nearby can outweigh that state.", "The rest of the states lies in shells that aren't named, such as most elements' outer s, or in no orbital, as between the atoms. Most metals' empty p shells aren't projected on, so their neighbours' counts and shares take in part of that weight.", "These states are calculated without spin–orbit coupling, which would split Bi 6p and W 5d.", "The remaining notes are on the crystal's structure and ground state.", "With spin–orbit coupling a gap in r²SCAN is usually too narrow, so it needn't be nearer the real one than the gap without."], "structure": {"cell": {"a": 10.845, "b": 10.626, "c": 7.624, "beta": 131.11}, "sites": [["K", "4e", 0, 0.2053, 0.25], ["Bi", "4e", 0, 0.777, 0.25], ["W", "8f", 0.1945, 0.5007, 0.7342], ["O", "8f", 0.0214, 0.3941, 0.9741], ["O", "8f", 0.1301, 0.0817, 0.6863], ["O", "8f", 0.1903, 0.4308, 0.4432], ["O", "8f", 0.2244, 0.1547, 0.1341]], "relaxed_in": "r²SCAN", "starting_structure": "a calculated one from the Materials Project"}, "values": {"filled_shells": {"K 3p": {"electrons_per_atom": 6.0, "centre_eV": -11.94, "lower_mark_eV": -12.0, "upper_mark_eV": -11.9}, "Bi 6s": {"electrons_per_atom": 1.8, "centre_eV": -7.86, "lower_mark_eV": -9.7, "upper_mark_eV": -0.6}, "Bi 6p": {"electrons_per_atom": 1.1, "centre_eV": -4.43, "lower_mark_eV": -6.0, "upper_mark_eV": -2.0}, "W 5d": {"electrons_per_atom": 3.1, "centre_eV": -4.55, "lower_mark_eV": -5.9, "upper_mark_eV": -2.6}, "O 2p": {"electrons_per_atom": 4.9, "centre_eV": -2.89, "lower_mark_eV": -5.5, "upper_mark_eV": -1.1}}, "shares_within_0.3_eV_of_the_valence_band_top_percent": {"O 2p": 76, "Bi 6s": 17, "W 5d": 4, "the rest": 3}, "shares_within_0.3_eV_of_the_conduction_band_bottom_percent": {"W 5d": 60, "O 2p": 23, "Bi 6p": 12, "the rest": 5}, "shares_of_the_highest_filled_state_percent": {"O 2p": 78, "Bi 6s": 17, "W 5d": 2, "the rest": 3}, "shares_of_the_lowest_empty_state_percent": {"W 5d": 60, "O 2p": 21, "Bi 6p": 14, "the rest": 5}}, "ground_state": {"method": "r²SCAN", "program": "our DFT code", "energy_above_hull_meV_per_atom": 0, "magnetic_order": "none"}, "notes_on_the_results": {"notes": ["The highest energy at which K 3p holds most of the states is −11.87 eV, and the next band begins 2.10 eV above that.", "The remaining notes are on the crystal's structure and ground state.", "Without spin–orbit coupling, a wide gap in r²SCAN of an oxide of Bi is typically within about 10% of the measured edge of absorption."]}, "run_times": {"this_property": ["Our DFT code, r²SCAN single point with density of states (24 atoms, 80 k-points, 810-point k-mesh for the density of states): 57 s on 16 vCPUs (AMD EPYC)."]}}